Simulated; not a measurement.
{"formula": "Fr4HgSb2", "space_group": "R-3m", "property": "spin–orbit splittings at the band edges", "method": {"name": "r²SCAN with spin–orbit coupling", "program": "dft", "known_error": "In our tests on 11 semiconductors with no atom heavier than tellurium, r²SCAN's split-off energies were typically 5% under the measured ones (in Carrier and Wei, arXiv:cond-mat/0403409), while its gaps are usually too narrow, and its spin splittings have had only one test against measurement (Sakano et al., arXiv:1205.3005)."}, "notes": ["The bands, and so the gap, were made self-consistent with spin–orbit coupling, with no atom moved.", "The crystal has an inversion, which with time reversal keeps every level twofold, so no band's spins are split.", "Coordinates of k are in the reciprocal axes of the conventional cell.", "The remaining notes are on the crystal's structure and ground state.", "Nearly all the compounds of Fr from which the hull is built are copies of like elements' compounds, so a missing competing phase is likelier than usual.", "Without spin–orbit coupling, a narrow gap in r²SCAN+rVV10 of a compound of Sb, Te, Hg or Tl can be too wide as well as too narrow."], "structure": {"cell": {"a": 6.538, "c": 31.422}, "sites": [["Fr", "6c", 0, 0, 0.2072], ["Fr", "6c", 0, 0, 0.3737], ["Hg", "3a", 0, 0, 0], ["Sb", "6c", 0, 0, 0.0847]], "relaxed_in": "r²SCAN+rVV10", "starting_structure": "a guess, made by putting other elements into another crystal's structure, with its cell estimated from like compounds, by learned potentials and a fit to DFT's volumes"}, "values": {"r²SCAN_gap_without_the_coupling_eV": 0.8, "r²SCAN_gap_with_the_coupling_eV": 0.79, "valence_top_at": "zone-boundary point k = (0.5, 0, 0.5)", "conduction_bottom_at": "Γ", "valence_spin_splitting_meV": 0, "valence_spin_splitting_coefficient_α_eV_Å": 0, "conduction_spin_splitting_meV": 0, "conduction_spin_splitting_coefficient_α_eV_Å": 0}, "ground_state": {"method": "r²SCAN+rVV10", "program": "dft", "energy_above_hull_meV_per_atom": 0, "magnetic_order": "none"}, "notes_on_the_results": {"notes": ["Without the coupling, neither edge is a threefold level that lies clear of the other bands, so no split-off energy is given."]}, "run_times": {"this_property": ["r²SCAN single point, 2 runs (7 atoms): 14 s (36 k-points) and 25 s (108 k-points) on 4 vCPUs (Intel Xeon).", "r²SCAN single point with band energies, 3 runs (7 atoms, 64 k-points): from 20 s (bands at 11 k-points) to 42 s (bands at 51 k-points) on 4 vCPUs (Intel Xeon), summing to 86 s.", "r²SCAN+SOC single point with band energies (7 atoms, 49 k-points, with a search for the band edges over many further k-points): 4.0 min on 16 vCPUs (Intel Xeon).", "Together these used 73 vCPU-minutes."]}}